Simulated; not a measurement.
{"formula": "Ca2TaWO6", "space_group": "R3", "property": "band gap", "method": {"name": "HSE06, without phonons or spin–orbit coupling", "program": "dft", "known_error": "In our one test on a magnet of a 4d or 5d metal HSE06's gap was about 2 eV wider than the measured one, and in 44 magnetic insulators of 3d metals it missed by 0.7 eV on average."}, "notes": ["Whether the gap is direct is judged in the zone of the magnetic cell, which is twice as large as the crystal's primitive cell and folds its bands.", "Spin–orbit coupling, which is left out, may change this gap.", "An atomic sphere holds only a third to three quarters of a 4d or 5d ion's spin.", "The remaining notes are on the crystal's structure and ground state.", "The gap in r²SCAN+U may be too narrow, but a U on Mo or W can also open a gap in a crystal that is really a metal.", "The magnetic orders were compared without spin–orbit coupling, which is strong on W, and can change which is lowest.", "r²SCAN+U can choose the wrong magnetic order, or give one to a crystal that really has none."], "caution": "Some of these results are doubtful; see the notes after them.", "structure": {"cell": {"a": 5.61, "c": 13.734}, "sites": [["Ca", "3a", 0, 0, 0], ["Ca", "3a", 0, 0, 0.4978], ["Ta", "3a", 0, 0, 0.2313], ["W", "3a", 0, 0, 0.7311], ["O", "9b", 0.0062, 0.4143, 0.9744], ["O", "9b", 0.0861, 0.7305, 0.8102]], "relaxed_in": "r²SCAN+U (U = 3 eV on W)", "starting_structure": "a calculated one from the Alexandria database"}, "values": {"band_gap_eV": 1.91, "gap_type": "indirect", "least_direct_gap_eV": 2.07, "band_gap_with_spin_orbit_eV": null, "sizes_of_the_largest_moments_within_atomic_spheres_μB": {"W": 1.35}}, "ground_state": {"method": "r²SCAN+U", "program": "dft", "energy_above_hull_meV_per_atom": 92, "band_gap_eV": 2.33, "band_gap_with_spin_orbit_eV": 2.27, "magnetic_order": "antiferromagnetic"}, "notes_on_the_results": {"notes": ["HSE06 can hold up moments and open a false gap in a compound of a 4d or 5d metal that is really a metal, as many ruthenates and molybdates are.", "HSE06 with spin–orbit coupling isn't set up here for magnets. The change that the coupling makes in r²SCAN+U would leave a gap of 1.85 eV, but what it does to this partly filled shell there needn't hold in HSE06.", "The remaining notes are on the crystal's structure and ground state.", "Another structure of this formula, one from the Materials Project in space group P2_1/c, lies 26 meV per atom below the crystal.", "The lowest calculated mixture of competing phases rests on the fitted energy of W, with which that metal's compounds are usually off by 0.1 eV for each of its atoms, and seldom by over 0.3. Alloys and other metal-rich compounds of W are left out in r²SCAN+U, and one of them might lower the mixture."]}, "run_times": {"this_property": ["HSE06 single point, 2 runs (20 atoms, 32 k-points, spin-polarised): 23 to 28 s each on 16 vCPUs (AMD EPYC).", "PBEsol+U single point (20 atoms, 16 k-points, spin-polarised): 10 s on 4 vCPUs (Intel Xeon).", "Together these used 14 vCPU-minutes."]}}